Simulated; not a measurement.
{"formula": "HoCoO3", "space_group": "Pnma", "property": "the paramagnet's gap, local moments and mass enhancement, from its d electrons' repulsion", "method": {"name": "DFT+DMFT, starting from the crystal as relaxed in r²SCAN+U (U = 2.3 eV on Co)", "program": "w2dynamics 1.1.5; Quantum ESPRESSO 7.5; TRIQS 4.0.2", "settings": {"double_counting": "following", "bands": "pbesol", "kelvin": 600, "anion_u": true}, "run_in": "PBEsol+DMFT at 600 K", "by_quantity": ["band gap: PBEsol+DMFT at 600 K, paramagnetic"], "in_general": "Dynamical mean-field theory solves open d shells' density–density repulsion by quantum Monte Carlo, without magnetic order, spin–orbit coupling or correlations between atoms. It starts from DFT, with a fixed U lowering anions' p levels. U is from linear response (±0.5 eV), and J 70% of the atom's. Gaps are mostly within 1 eV of measurement (Fe₂O₃'s is nearly doubled), γ within about threefold. Some Mott insulators stay metallic. This calculation starts from PBEsol's bands. In our tests its gaps on r²SCAN's and PBEsol's bands differed by up to about 0.8 eV, either way. On r²SCAN's its γ was lower in 9 of 10 metals, typically by 15%, and so further below measurement in 8. On r²SCAN's bands over a third of the high-spin oxides of Mn, Fe and Co didn't settle, and so got no values. On PBEsol's, the fluoride MnF₂'s gap is 2 to 4 eV too narrow. Quantum ESPRESSO gives the bands and U. TRIQS gives the orbitals and lattice sums, and w2dynamics the Monte Carlo, which TRIQS repeats. Our own scripts run the loop, fit the self-energy, and derive gaps, masses and γ.", "caveats": ["A broad band may give none, though it holds many states. The gap is found from a self-energy that is continued from imaginary frequencies, so gaps that differ by under about 0.4 eV may differ only by noise.", "Hund's coupling, the double counting and the use of a U on anions were chosen here to suit measured gaps, masses and heat capacities, perhaps including this crystal's.", "Our PAW files hold the 4f electrons of Ho in the core, as those of a trivalent ion, so its 4f moments and levels are left out unless a method treats that shell by name."]}, "values": {"paramagnet's_state_by_DMFT_(insulator_semimetal_bad_metal_damped_metal_or_Fermi_liquid)": "insulator", "paramagnet's_gap_by_DMFT_in_eV": 0.8, "magnetic_ions'_share_of_the_states_at_the_poorer_edge_of_the_gap_by_DMFT_taken_as_0_if_there_is_no_gap_or_a_wide_band_sets_it_in_%": 0, "mass_enhancement_by_DMFT": null, "electronic_heat_capacity_coefficient_γ_by_DMFT_per_formula_unit_in_mJ/(mol_K²)": null, "paramagnet's_largest_lasting_local_moment_along_one_axis_by_DMFT_in_μB": 0.1, "largest_instantaneous_local_moment_along_one_axis_by_DMFT_in_μB": 1.04}, "structure": {"cell": {"a": 5.403, "b": 7.334, "c": 5.105}, "sites": [["Ho", "4c", 0.0714, 0.25, 0.4805], ["Co", "4a", 0, 0, 0], ["O", "4c", 0.4725, 0.25, 0.6], ["O", "8d", 0.1991, 0.5503, 0.6935]], "relaxed_in": "r²SCAN+U (U = 2.3 eV on Co)", "starting_structure": "a measured one from the Crystallography Open Database"}, "notes_on_the_results": {"notes": ["The paramagnet is an insulator, with a gap of 0.8 eV, where the bands have a gap of 0.3 eV. In their nearest 0.5 eV, the main bodies of states are 83% Co d on the filled side and 81% Co d on the empty one.", "Co's d shell holds 7.04 electrons with its share of the bonds (7.18 in the bands), and that number fluctuates by ±0.71. Electrons in each orbital, lowest level first: t₂g 1.96; t₂g 1.96; t₂g 1.98; eg 0.56; eg 0.57.", "Co's moment is 1.04 μB at any instant, as a root mean square along one axis, and 0.10 μB of that lasts rather than being screened. Its d states peak at about −0.8 and +0.8 eV from the middle of the gap. Peaks that lie over 1 eV away are rough, and may merge. A broad band may give none, though it holds many states. The gap is found from a self-energy that is continued from imaginary frequencies, so gaps that differ by under about 0.4 eV may differ only by noise."]}, "run_times": {"this_calculation": ["Quantum ESPRESSO, DFPT@PBEsol linear-response Hubbard U with its ground state (20 atoms, 1 perturbed atom, coarse k- and q-meshes): 19 min on 16 vCPUs (Intel Xeon)."]}}